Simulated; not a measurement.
{"title": "Ligand swap with a co-reactant, on α-cristobalite SiO₂(101) with 4.9 single silanols per nm²: first WCl₅ binds at O–H and loses Cl as HCl; and in this step ZnEt₂ swaps Et for the grafted group's Cl", "sort": "ligand swap with a co-reactant", "process": "Steps of this sort occur in a co-reactant's half-cycle of atomic layer deposition. These molecules and this surface are one of many combinations that were calculated for comparison, and need not be a working process.", "equation": "O–WCl₄* + ZnEt₂ → O–WEtCl₃* + ZnEtCl", "notation": "A star marks what is bound to the surface. The atoms before a grafted atom count the surface's hydrogens that its ligands have taken, and it may be bonded to more. Et is ethyl.", "surface": "α-cristobalite SiO₂(101) with 4.9 single silanols per nm², carrying the product of O–H* + WCl₅ → O–WCl₄* + HCl. Its W atom is bonded to one O and one OH of the face's own", "molecules": ["WCl₅, tungsten pentachloride", "ZnEt₂, diethylzinc (DEZ)"], "series": [{"series": "on α-cristobalite SiO₂(101) with 4.9 single silanols per nm²: first MCl₅ binds at O–H and loses Cl as HCl; and in this step ZnEt₂ swaps Et for the grafted group's Cl", "what_changes": "the central atom M", "here": "W"}, {"series": "on α-cristobalite SiO₂(101) with 4.9 single silanols per nm²: first WCl₅ binds at O–H and loses Cl as HCl; and in this step a molecule swaps Et for the grafted group's Cl", "what_changes": "the molecule", "here": "ZnEt₂"}], "method": {"slab": "The slab was cut from the bulk crystal, with two sheets of tetrahedra. Its lowest layers are held at the bulk's places, and their cut bonds are capped with H. Its top was annealed with the learned potential PET-MAD-S 1.6, and r²SCAN+rVV10 then chose among several forms. The cell has r²SCAN+rVV10's own lattice constants. For this record DFT relaxed all but the 40 held atoms of the slab's 116 (WSi₃₂H₁₅O₆₄Cl₄), in a periodic cell of 12.86 by 12.86 Å at 99° (1.63 nm²) that is 27.5 Å high.", "dft": "Plane-wave PAW DFT in our DFT code, with a cutoff of 540 eV (around which the plane waves fade out), the Γ point alone, Gaussian smearing of 0.01 eV and a dipole correction. Each gas is one molecule in a box, at the same cutoff. Structures were converged on r²SCAN+rVV10's own forces, to 0.03 eV/Å unless a doubt says otherwise, by our optimiser, in which a learned potential only chooses the next point. Each energy is then a single point with a search for lower electronic states, magnetic ones included. The values in HSE06-D3(BJ), rev-vdW-DF2 and RPBE are such single points on r²SCAN+rVV10's structures, and not those methods' own minima or saddles. RPBE has no dispersion term, so can put a state that dispersion binds, as it does a large adsorbed molecule, far too high.", "search": "Paths were searched with the potential PET-MAD (PET-MAD-S 1.6, learned from r²SCAN without spin), with D3(BJ) added. From 4 choices of reacting atoms it relaxed 432 poses with the bonds half made, tried to climb from 54 of them to saddles, and drove the bonds from 30 other starts, and found 27 paths, repeats included. A second learned potential made 187 further searches for saddles and relaxed 200 poses of the adsorbed gas. 6 of the lowest paths were then tried in DFT. The record gives one that runs downhill from the gas if there is one, and otherwise the lowest, preferring those without side reactions. Each saddle has a negative curvature in DFT, and was followed down on both sides. A lower path, or another reaction altogether, may exist. Any barrier between the gas and the path's start wasn't searched for in DFT.", "clusters": "A value “on a cluster” is the slab's in HSE06-D3(BJ), plus the named method's less HSE06-D3(BJ)'s on C4H19Cl4O3Si2WZn, which is cut from each structure around the reacting atoms, with H on its 7 cut bonds. A gas is its own cluster. Those runs are our DFT code's, all-electron and scalar-relativistic, with the functionals in x2c-TZVPPall with added diffuse functions, and with no counterpoise correction. Whatever the cluster leaves out, such as most of a molecule's binding by dispersion, stays the hybrid's. As a test of the cut, the change from r²SCAN+rVV10 to HSE06-D3(BJ) in the barrier differs by 0.00 eV between cluster and slab, or 2% of that value.", "zero_point_terms": "They are harmonic, from the vibrations of 19 atoms at and around the reacting bonds, with all the others held. Each is for r²SCAN+rVV10's own states, and needn't suit a method whose value is between others. None is given for a value whose free molecule isn't wholly among those atoms.", "warnings": "The optimiser's points go through the program's interface for dynamics, which can warn of a trajectory's energy whenever the search jumps to an unrelated structure. A real change of electronic state at a given structure shows against its single point, and is then listed as a doubt."}, "known_errors": ["This sort of step hasn't been checked against measurements. Where 17 of our saddles' energies from the gas were set against experiments, mostly for small molecules on silicon and metals, r²SCAN+rVV10 was off by 0.38 eV on average (70% of their mean size), and too low in 16. On the same structures the error was 0.30 eV (55%) in rev-vdW-DF2, 0.28 eV (51%) in RPBE.", "In 97 random steps of this kind, searched with one potential, a second search with twice the tries found a path more than 0.1 eV lower, or one with no barrier, in 16, where barriers averaged 0.9 eV. Three slower ones hadn't ended, and neither search can find a mechanism that wasn't among its routes.", "On our structures, mostly of non-metals, VASP's single points repeated 133 of r²SCAN+rVV10's barriers to 0.008 eV on average (1% of their mean size), and 159 reaction energies to 0.012 eV (1%). A finer k-mesh moved such values by under 0.01 eV on average (under 1%), and by 0.17 eV at most.", "Energies are electronic ones, extrapolated to no smearing, with no zero-point, thermal or entropy terms and no spin–orbit coupling. They hold for this slab and coverage, and the slab's size wasn't varied for this case."], "reacting_bonds": {"site_and_mechanism": "through a ring of four atoms", "bonds_to_form": ["W112–C119", "Zn117–Cl114"], "bonds_to_break": ["C119–Zn117"], "bonds_free_to_break_or_stay": ["W112–Cl114"]}, "outcome": "One saddle was found on the path. The path's largest rise is from the path's end to the products apart.", "values": [{"quantity": "barrier", "definition": "The energy of the saddle less that of the adsorbed complex. The path itself starts 0.17 eV above the latter, and no barrier between those two was calculated.", "eV": {"r²SCAN+rVV10": 0.23, "HSE06-D3(BJ)": 0.14, "rev-vdW-DF2": 0.24, "RPBE": 0.13, "ωB97M-V on a cluster": 0.3}, "agreement": "The slab's 3 methods with dispersion span 0.10 eV, or 43% of r²SCAN+rVV10's value.", "zero_point_term_to_add_eV": {"r²SCAN+rVV10": -0.04}}, {"quantity": "saddle's energy from the gas", "definition": "The energy of the saddle less that of the reactants apart. It's negative where the saddle lies below the gas's level.", "eV": {"r²SCAN+rVV10": -0.57, "HSE06-D3(BJ)": -0.68, "rev-vdW-DF2": -0.4, "RPBE": 0.59, "ωB97M-V on a cluster": -0.51}, "agreement": "The slab's 3 methods with dispersion agree on the sign, and span 0.28 eV, or 49% of r²SCAN+rVV10's value. RPBE, without dispersion, has the opposite sign to r²SCAN+rVV10."}, {"quantity": "reverse barrier", "definition": "The energy of the saddle less that of the path's end.", "eV": {"r²SCAN+rVV10": 0.97, "HSE06-D3(BJ)": 0.98, "rev-vdW-DF2": 0.84, "RPBE": 0.84, "ωB97M-V on a cluster": 1.14}, "agreement": "The slab's 3 methods with dispersion span 0.14 eV, or 14% of r²SCAN+rVV10's value.", "zero_point_term_to_add_eV": {"r²SCAN+rVV10": -0.03}}, {"quantity": "largest rise", "definition": "Each method's own largest rise from one state to a later one, between the reactants and the products, among the states that it calculated. In r²SCAN+rVV10 it's from the path's end to the products apart.", "eV": {"r²SCAN+rVV10": 0.9, "HSE06-D3(BJ)": 0.82, "rev-vdW-DF2": 0.69, "RPBE": 0.59, "ωB97M-V on a cluster": 0.84}, "agreement": "The slab's 3 methods with dispersion span 0.21 eV, or 23% of r²SCAN+rVV10's value."}, {"quantity": "adsorption energy"}, {"quantity": "reaction energy", "definition": "The energy of the products apart less that of the reactants apart. It's negative where the step releases energy. The surface after was relaxed from this path's end, and may not be in its lowest form.", "eV": {"r²SCAN+rVV10": -0.64, "HSE06-D3(BJ)": -0.83, "rev-vdW-DF2": -0.56, "RPBE": -0.97, "ωB97M-V on a cluster": -0.81}, "agreement": "The slab's 3 methods with dispersion agree on the sign, and span 0.27 eV, or 42% of r²SCAN+rVV10's value. RPBE, without dispersion, has the same sign as r²SCAN+rVV10."}, {"quantity": "reaction energy to the lowest product found", "definition": "The same equation's energy, to the lowest product of a separate search over sites and conformers, which a learned potential proposed and DFT relaxed. No path to that product was calculated. This case's series take this value. Its route or site, before it relaxed: through a ring of four atoms. In it W112 is bonded to O98, C119, Cl116, Cl114 and Cl115; C119 is bonded to H123, H124, C118 and W112. It's the lower of the two in r²SCAN+rVV10, but in HSE06-D3(BJ) and RPBE the product of the plain reaction energy lies lower.", "eV": {"r²SCAN+rVV10": -0.72, "HSE06-D3(BJ)": -0.79, "rev-vdW-DF2": -0.63, "RPBE": -0.62}, "agreement": "The slab's 3 methods with dispersion agree on the sign, and span 0.16 eV, or 22% of r²SCAN+rVV10's value. RPBE, without dispersion, has the same sign as r²SCAN+rVV10."}, {"quantity": "reaction energy before anything leaves", "definition": "The energy of the path's end less that of the reactants apart.", "eV": {"r²SCAN+rVV10": -1.54, "HSE06-D3(BJ)": -1.65, "rev-vdW-DF2": -1.25, "RPBE": -0.25, "ωB97M-V on a cluster": -1.66}, "agreement": "The slab's 3 methods with dispersion agree on the sign, and span 0.40 eV, or 26% of r²SCAN+rVV10's value. RPBE, without dispersion, has the same sign as r²SCAN+rVV10."}, {"quantity": "desorption energy of what leaves", "definition": "The energy of the products apart less that of the path's end. It includes the surface's relaxation afterwards, and no barrier to it was searched for.", "eV": {"r²SCAN+rVV10": 0.9, "HSE06-D3(BJ)": 0.82, "rev-vdW-DF2": 0.69, "RPBE": -0.73, "ωB97M-V on a cluster": 0.84}, "agreement": "The slab's 3 methods with dispersion agree on the sign, and span 0.21 eV, or 23% of r²SCAN+rVV10's value. RPBE, without dispersion, has the opposite sign to r²SCAN+rVV10."}], "rate_constants": {"about": "log₁₀ of rates in s⁻¹ over one saddle at one site, by harmonic transition-state theory. Each takes its method's energies, and r²SCAN+rVV10's quantum vibrations of the atoms that the zero-point terms cover, with those under 50 cm⁻¹ raised to that. The spread is that of the methods with dispersion. It isn't the whole error, since tunnelling, other paths, anharmonic motion and the other atoms' entropy are left out. None is given where a barrier is too low for the theory, or from a molecule that the method binds by under 3kT. They haven't been checked against measurements, and aren't rates of growth or etching.", "tables": [{"of": "From the adsorbed complex over the saddle. The molecule can desorb instead, so this doesn't rank gases by how readily they react. Another stretch of the step rises by more than this barrier, so the whole step can be slower.", "rates": [{"celsius": 100, "log10_per_second": {"r²SCAN+rVV10": 10.2, "HSE06-D3(BJ)": 11.4, "rev-vdW-DF2": 10.2, "RPBE": null, "ωB97M-V on a cluster": 9.4}, "spread_in_decades": 2.0}, {"celsius": 200, "log10_per_second": {"r²SCAN+rVV10": 10.8, "HSE06-D3(BJ)": 11.8, "rev-vdW-DF2": 10.8, "RPBE": null, "ωB97M-V on a cluster": 10.2}, "spread_in_decades": 1.6}, {"celsius": 300, "log10_per_second": {"r²SCAN+rVV10": 11.2, "HSE06-D3(BJ)": 12.0, "rev-vdW-DF2": 11.2, "RPBE": null, "ωB97M-V on a cluster": 10.7}, "spread_in_decades": 1.3}, {"celsius": 400, "log10_per_second": {"r²SCAN+rVV10": 11.5, "HSE06-D3(BJ)": 12.2, "rev-vdW-DF2": 11.5, "RPBE": null, "ωB97M-V on a cluster": 11.1}, "spread_in_decades": 1.1}]}, {"of": "Backwards from the path's end over the saddle. The molecule can desorb instead, so this doesn't rank gases by how readily they react.", "rates": [{"celsius": 100, "log10_per_second": {"r²SCAN+rVV10": -0.1, "HSE06-D3(BJ)": -0.2, "rev-vdW-DF2": 1.5, "RPBE": null, "ωB97M-V on a cluster": -2.5}, "spread_in_decades": 4.0}, {"celsius": 200, "log10_per_second": {"r²SCAN+rVV10": 2.6, "HSE06-D3(BJ)": 2.5, "rev-vdW-DF2": 3.9, "RPBE": null, "ωB97M-V on a cluster": 0.8}, "spread_in_decades": 3.1}, {"celsius": 300, "log10_per_second": {"r²SCAN+rVV10": 4.4, "HSE06-D3(BJ)": 4.3, "rev-vdW-DF2": 5.5, "RPBE": null, "ωB97M-V on a cluster": 2.9}, "spread_in_decades": 2.6}, {"celsius": 400, "log10_per_second": {"r²SCAN+rVV10": 5.7, "HSE06-D3(BJ)": 5.6, "rev-vdW-DF2": 6.6, "RPBE": null, "ωB97M-V on a cluster": 4.4}, "spread_in_decades": 2.2}]}]}, "states": {"about": "All of these are r²SCAN+rVV10's, unless a key names another method. An atom's number is its place in the cell, and a bonded neighbour is any atom within about 1.3 times the sum of the covalent radii, which at a saddle can be a mere contact. Energies count from the surface before the step, with any arriving gas far away. An imaginary wavenumber is from DFT's curvature along a direction that the optimiser's model gave, so its size is a lower limit. Stiff vibrations are the harmonic ones above 1300 cm⁻¹, of the atoms around the reacting bonds alone. Atoms' moments are Hirshfeld's. A slab's gap and edges are those of the whole thin slab at its k-points, surface states and underside included, so they aren't the material's own. Where a molecule has no bound empty level, its LUMO is a state of its box. The dipole is the whole cell's, and is positive where its positive end is on top.", "in_order": [{"state": "the surface before the step", "is": "a minimum", "lengths_Å": {"W112–Cl114": 2.33}, "stiff_vibrations_per_cm": [3472], "bonded_neighbours_Å": {"W112": "O98 1.86, O104 2.32, Cl113 2.25, Cl116 2.28, Cl114 2.33, Cl115 2.36", "Cl114": "W112 2.33"}, "bader_charges_e": {"W112": 2.48, "Cl114": -0.52}, "moments_muB": {"cell": 1.0, "W112": 0.74}, "gap_eV": {"r²SCAN+rVV10": 0.96, "HSE06-D3(BJ)": 2.03}, "band_edges_from_the_vacuum_eV": {"r²SCAN+rVV10": {"highest_filled": -5.93, "lowest_empty": -4.97}, "HSE06-D3(BJ)": {"highest_filled": -6.7, "lowest_empty": -4.67}}, "dipole_e_Å": -0.51}, {"state": "the arriving gas", "is": "a molecule of ZnC₄H₁₀", "lengths_Å": {"C119–Zn117": 1.93}, "bonded_neighbours_Å": {"Zn117": "C126 1.93, C119 1.93", "C119": "H124 1.10, H123 1.10, C118 1.53, Zn117 1.93"}, "bader_charges_e": {"Zn117": 0.78, "C119": -0.31}, "homo_lumo_gap_eV": {"r²SCAN+rVV10": 5.15, "HSE06-D3(BJ)": 5.59}}, {"state": "the adsorbed complex", "is": "a minimum off the path, the lowest that was found with the gas whole, which may lie at another site", "energy_eV": -0.8, "lengths_Å": {"C119–Zn117": 1.93, "Zn117–Cl114": 3.1, "Zn117–O107": 2.89}, "bonded_neighbours_Å": {"O107": "H111 0.96, Si84 1.63", "Cl114": "W112 2.39", "Zn117": "C119 1.93, C126 1.94", "C119": "H124 1.10, H123 1.10, C118 1.53, Zn117 1.93"}, "bader_charges_e": {"O107": -1.45, "Cl114": -0.58, "Zn117": 0.81, "C119": -0.3, "sum over the atoms from the gas": 0.01}, "moments_muB": {"cell": 1.0, "W112": 0.75}, "gap_eV": {"r²SCAN+rVV10": 0.41, "HSE06-D3(BJ)": 1.21}, "dipole_e_Å": -0.48}, {"state": "the path's start", "is": "a minimum", "energy_eV": -0.63, "lengths_Å": {"W112–C119": 3.09, "Zn117–Cl114": 3.55, "C119–Zn117": 1.97, "W112–Cl114": 2.35}, "other_bonds_since_the_reactants": "W112–H123 formed, and O104–W112 parted"}, {"state": "the saddle", "is": "a saddle", "energy_eV": -0.57, "lengths_Å": {"W112–C119": 2.57, "Zn117–Cl114": 3.47, "C119–Zn117": 2.02, "W112–Cl114": 2.36}, "angles_deg": {"Zn117–C119–W112": 127, "Cl114–W112–C119": 80, "C119–Zn117–Cl114": 65, "W112–Cl114–Zn117": 88}, "imaginary_wavenumber_per_cm": 137, "bonded_neighbours_Å": {"W112": "O98 1.85, Cl115 2.31, Cl116 2.31, Cl113 2.34, Cl114 2.36, C119 2.57", "Cl114": "W112 2.36", "Zn117": "C126 1.93, C119 2.02", "C119": "H124 1.09, H123 1.09, C118 1.52, Zn117 2.02, W112 2.57"}, "bader_charges_e": {"W112": 2.41, "Cl114": -0.56, "Zn117": 0.87, "C119": -0.47}, "moments_muB": {"cell": 1.0, "W112": 0.76}, "gap_eV": {"r²SCAN+rVV10": 1.06, "HSE06-D3(BJ)": 2.12}, "dipole_e_Å": -0.29, "other_bonds_since_the_reactants": "O104–W112 parted"}, {"state": "the path's end", "is": "a minimum", "energy_eV": -1.54, "lengths_Å": {"W112–C119": 2.15, "Zn117–Cl114": 2.22, "C119–Zn117": 3.78, "W112–Cl114": 2.57}, "bonded_neighbours_Å": {"W112": "O98 1.85, C119 2.15, Cl116 2.27, Cl113 2.27, Cl115 2.54, Cl114 2.57", "Cl114": "Zn117 2.22, W112 2.57", "Zn117": "C126 1.93, O97 2.19, Cl114 2.22", "C119": "H124 1.10, H123 1.10, C118 1.53, W112 2.15"}, "bader_charges_e": {"W112": 2.37, "Cl114": -0.59, "Zn117": 0.96, "C119": -0.32}, "moments_muB": {"cell": 1.0, "W112": 0.78, "Cl113": 0.11}, "gap_eV": {"r²SCAN+rVV10": 1.17, "HSE06-D3(BJ)": 2.23}, "dipole_e_Å": -0.43, "other_bonds_since_the_reactants": "O97–Zn117 formed, and O104–W112 parted"}, {"state": "the surface after the step", "is": "a minimum", "lengths_Å": {"W112–C119": 2.11}, "bonded_neighbours_Å": {"W112": "O98 1.79, C119 2.11, Cl116 2.31, Cl115 2.32, Cl113 2.32", "C119": "H123 1.09, H124 1.09, C118 1.53, W112 2.11"}, "bader_charges_e": {"W112": 2.29, "C119": -0.31}, "moments_muB": {"cell": 1.0, "W112": 0.78}, "gap_eV": {"r²SCAN+rVV10": 1.26, "HSE06-D3(BJ)": 2.36}, "band_edges_from_the_vacuum_eV": {"r²SCAN+rVV10": {"highest_filled": -5.6, "lowest_empty": -4.33}, "HSE06-D3(BJ)": {"highest_filled": -6.34, "lowest_empty": -3.98}}, "dipole_e_Å": 0.07, "other_bonds_since_the_reactants": "O104–W112 parted"}, {"state": "the leaving gas", "is": "a molecule of ZnC₂H₅Cl", "lengths_Å": {"Zn117–Cl114": 2.08}, "stiff_vibrations_per_cm": [1447, 3027, 3065], "bonded_neighbours_Å": {"Cl114": "Zn117 2.08", "Zn117": "C126 1.91, Cl114 2.08"}, "bader_charges_e": {"Cl114": -0.61, "Zn117": 0.89}, "homo_lumo_gap_eV": {"r²SCAN+rVV10": 6.1, "HSE06-D3(BJ)": 6.58}}]}, "structures": {"about": "Positions in Å of the reacting groups and the atoms that hold them, with the vacuum along +z. The slab is periodic in its plane, so two bonded atoms may be printed a cell apart. The minima and saddles are r²SCAN+rVV10's.", "the path's start": "O97 5.19 8.07 13.84; O98 1.20 11.06 13.93; W112 1.24 11.12 15.77; Cl113 -0.77 12.31 15.80; Cl114 3.06 9.63 15.71; Cl115 2.56 12.90 16.22; Cl116 0.82 10.43 17.90; Zn117 0.73 6.95 15.69; C118 -1.68 8.68 16.11; C119 -0.39 8.52 15.32; H120 -2.34 7.83 15.88; H121 -1.50 8.66 17.18; H122 -2.23 9.59 15.86; H123 0.38 9.27 15.67; H124 -0.54 8.70 14.25; C125 3.26 5.58 15.44; C126 1.95 5.56 16.24; H127 3.79 6.52 15.55; H128 3.93 4.77 15.74; H129 3.07 5.45 14.37; H130 1.47 4.58 16.15; H131 2.17 5.68 17.31", "the saddle": "O97 5.18 8.06 13.83; O98 1.24 10.99 13.94; W112 1.18 10.94 15.78; Cl113 -0.88 12.04 15.72; Cl114 3.11 9.59 15.78; Cl115 2.40 12.85 16.16; Cl116 0.89 10.57 18.04; Zn117 1.01 6.82 15.69; C118 -1.42 8.61 15.68; C119 0.09 8.62 15.54; H120 -1.85 7.70 15.26; H121 -1.70 8.65 16.73; H122 -1.89 9.45 15.18; H123 0.69 8.85 16.43; H124 0.53 8.80 14.57; C125 3.55 5.47 15.52; C126 2.14 5.31 16.11; H127 4.05 6.37 15.90; H128 4.18 4.61 15.76; H129 3.53 5.56 14.44; H130 1.69 4.38 15.74; H131 2.19 5.21 17.20", "the path's end": "O97 4.81 8.08 13.86; O98 1.31 10.96 13.95; W112 0.95 10.93 15.77; Cl113 -0.94 12.19 15.66; Cl114 3.12 9.58 16.00; Cl115 2.56 12.88 15.97; Cl116 0.90 10.70 18.02; Zn117 3.25 7.49 15.27; C118 -1.28 8.76 16.49; C119 -0.16 9.11 15.50; H120 -1.80 7.86 16.16; H121 -0.88 8.58 17.49; H122 -2.01 9.57 16.56; H123 0.54 8.27 15.43; H124 -0.61 9.22 14.51; C125 4.27 4.90 15.97; C126 3.03 5.58 15.37; H127 4.45 5.22 17.00; H128 4.15 3.81 15.99; H129 5.17 5.11 15.39; H130 2.85 5.23 14.35; H131 2.14 5.35 15.95"}, "run_times": ["search for the lowest product with the learned potential PET-MAD and D3(BJ), 2 runs (118 to 131 atoms): 399 to 831 s each on 16 vCPUs (AMD EPYC).", "first guesses at the step's saddles with the learned potential PET-MAD and D3(BJ), 3 runs (118 to 131 atoms): 329 to 503 s each on 16 vCPUs (AMD EPYC, Intel Xeon).", "relaxations with a learned potential, and not DFT, 4 runs (116 to 131 atoms): 18 to 54 s each on one shared H100.", "checks of the proposed structures with the learned potential PET-MAD and D3(BJ), 4 runs (118 to 131 atoms): 37 to 510 s each on 8 vCPUs (AMD EPYC, Intel Xeon).", "r²SCAN+rVV10 relaxation in our DFT code, with the learned potential PET-MAD choosing the steps, 20 runs (112 to 131 atoms): 32 to 637 s each on 16 vCPUs (AMD EPYC, Intel Xeon).", "r²SCAN+rVV10 single point in our DFT code, with a search for lower electronic states, 23 runs (112 to 131 atoms): 43 to 644 s each on 16 vCPUs (AMD EPYC, Intel Xeon, Intel Xeon 6975P-C).", "r²SCAN+rVV10 relaxation of a molecule in our DFT code, with the learned potential PET-MAD choosing the steps, 4 runs (6 to 15 atoms): 24 to 123 s each on 8 vCPUs (AMD EPYC).", "r²SCAN+rVV10 single point of a molecule in our DFT code, with a search for lower electronic states, 4 runs (6 to 15 atoms): 29 to 49 s each on 8 vCPUs (AMD EPYC, AMD EPYC 9755).", "search for the step's paths with the learned potential PET-MAD and D3(BJ), 2 runs (131 atoms): 7,150 to 9,013 s each on 16 vCPUs (AMD EPYC).", "searches for saddles and their ends with a learned potential, and not DFT, 6 runs (131 atoms): 23 to 618 s each on one shared H100.", "turning groups about their bonds, with no energies, 2 runs: 3 to 4 s each on 4 vCPUs (AMD EPYC).", "r²SCAN+rVV10 search for saddles and their ends in our DFT code, with the learned potential PET-MAD choosing the steps, 2 runs (131 atoms): 5,221 to 29,105 s each on 16 vCPUs (AMD EPYC, Intel Xeon).", "rev-vdW-DF2 single point of a molecule in our DFT code, with a search for lower electronic states, 3 runs (9 to 15 atoms): 21 to 124 s each on 8 vCPUs (AMD EPYC, AMD EPYC 9755, Intel Xeon).", "RPBE single point of a molecule in our DFT code, with a search for lower electronic states, 3 runs (9 to 15 atoms): 12 to 80 s each on 8 vCPUs (AMD EPYC, AMD EPYC 9755, Intel Xeon).", "HSE06-D3(BJ) single point of a molecule in our DFT code, with a search for lower electronic states, 3 runs (9 to 15 atoms): 31 to 177 s each on 8 vCPUs (AMD EPYC, Intel Xeon).", "rev-vdW-DF2 single point in our DFT code, with a search for lower electronic states, 5 runs (116 to 131 atoms): 67 to 174 s each on 16 vCPUs (AMD EPYC, AMD EPYC 9755, Intel Xeon).", "RPBE single point in our DFT code, with a search for lower electronic states, 5 runs (116 to 131 atoms): 47 to 180 s each on 16 vCPUs (AMD EPYC, Intel Xeon).", "HSE06-D3(BJ) single point in our DFT code, with a search for lower electronic states, 5 runs (116 to 131 atoms): 19 to 30 s each on one H100.", "r²SCAN+rVV10 force constants by finite differences in our DFT code, 8 runs (116 to 131 atoms): 1,053 to 6,218 s each on 16 vCPUs (AMD EPYC, Intel Xeon).", "r²SCAN+rVV10 force constants by finite differences in our DFT code, 3 runs (9 to 15 atoms): 154 to 770 s each on 8 vCPUs (AMD EPYC, AMD EPYC 9755, Intel Xeon).", "rev-vdW-DF2 single points on 4 structures in our DFT code, with a search for lower electronic states (131 atoms): 448 s on 16 vCPUs (Intel Xeon).", "RPBE single points on 4 structures in our DFT code, with a search for lower electronic states (131 atoms): 305 s on 16 vCPUs (Intel Xeon).", "HSE06-D3(BJ) single points on 4 structures in our DFT code, with a search for lower electronic states (131 atoms): 94 s on one H100.", "single points of a molecule or a capped cluster in HSE06-D3(BJ), ωB97M-V, r²SCAN+rVV10, in a triple-zeta basis, in our DFT code, 7 runs (9 to 34 atoms): 13 to 510 s each on 8 vCPUs (AMD EPYC, Intel Xeon)."]}